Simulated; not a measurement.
{"formula": "Mg2Ge", "space_group": "Fm-3m", "property": "the electronic and static permittivities, Born charges and optical vibrations at Γ", "method": {"name": "the dielectric response, starting from the crystal as relaxed in HSEsol", "program": "our DFT code", "run_in": "HSEsol", "as_run": ["Our DFT code calculated the response to a field and the vibrations at Γ by perturbation theory in HSEsol, for the relaxed crystal."], "by_quantity": ["birefringence: HSEsol, of the electrons alone, at long wavelengths; in size", "refractive index: HSEsol, of the electrons alone, at long wavelengths"], "in_general": "Perturbation theory gives the electronic permittivity and, except in most magnets, the Born charges. Where it can't take the ground state's functional, another stands in. Harmonic vibrations give the ions' part. Against measurements, r²SCAN's electronic permittivity was typically 5% off (HSE06's 2%), at worst 31% high or 66% low, and the top frequency 3%. Across 120 crystals, r²SCAN's static permittivity was typically 4% off below 20, and 21% above. Our DFT code gives the electrons' response and force constants. A repeat uses VASP. Our own scripts take slopes where runs give only forces or Berry phases, impose symmetry and sum rules, find the modes, and apply Gonze and Lee's formulas."}, "notes": ["Our DFT code calculated the response to a field and the vibrations at Γ by perturbation theory in HSEsol, for the relaxed crystal."], "values": {"electronic_permittivity": 13.34, "static_permittivity": 20.3, "refractive_index": 3.652, "birefringence": 0, "lowest_optical_vibration_at_Γ_in_cm⁻¹": 222, "highest_vibration_at_Γ_without_the_longitudinal_shift_in_cm⁻¹": 263, "highest_vibration_at_Γ_with_the_longitudinal_shift_in_cm⁻¹": 274}, "structure": {"cell": {"a": 6.341}, "sites": [["Mg", "8c", 0.25, 0.25, 0.25], ["Ge", "4a", 0, 0, 0]], "relaxed_in": "HSEsol", "starting_structure": "a measured one from the Crystallography Open Database"}, "notes_on_the_results": {"notes": ["Electronic permittivity ε∞, with the ions held: 13.34. Well below the gap and above the vibrations, the mean gives a refractive index of 3.652.", "Born charges in e, as means over directions: Mg +1.80, Ge −3.60.", "Static permittivity, with the ions free and the cell held: 20.3. The ions' part comes from the vibration at 222 cm⁻¹, whose kinetic energy is 60% Mg and 40% Ge.", "Optical vibrations at Γ, without the longitudinal shift, in cm⁻¹: 222* (×3), 263 (×3). Those marked * are infrared-active. The lowest one's kinetic energy is 60% Mg and 40% Ge, and the highest one's 100% Mg. With the field that a long polar wave brings, the highest frequency in any direction is 274 cm⁻¹, and that vibration's kinetic energy is 60% Mg and 40% Ge."]}, "run_times": {"this_calculation": ["Our DFT code, HSEsol DFPT Γ-point phonons with their ground state (3 atoms, 6×6×6 k-mesh): 32 s on 16 vCPUs (Intel Xeon).", "Our DFT code, HSEsol single point (3 atoms, 4×4×4 k-mesh): 7 s on 16 vCPUs (Intel Xeon).", "Our DFT code, HSEsol DFPT permittivity and Born charges with their ground state (3 atoms, 4×4×4 k-mesh, 6×6×6 non-uniform k-mesh for the field's response in a reduced basis, 3×3×3 k-mesh for the exact exchange in that response): 2.0 min on 16 vCPUs (Intel Xeon).", "Together these used 43 vCPU-minutes."]}}